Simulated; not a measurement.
{"formula": "Al4SnSe7", "space_group": "Pc", "property": "electric field gradients and quadrupole couplings", "method": {"name": "r²SCAN+rVV10", "program": "dft", "known_error": "In our tests on 74 crystals, 83 quadrupole couplings of various elements lay typically 10% from the measured ones, and within 25% four times in five, though small ones can be far off."}, "notes": ["The gradients are for atoms at rest. Vzz is the tensor's principal value of largest size. A coupling is the size of eQVzz/h, for the isotope's tabulated quadrupole moment Q (Stone, IAEA, INDC(NDS)-0833, 2021). A site's number counts its element's sites in the structure's order.", "Spin–orbit coupling is left out, which can move the gradients at and beside Sn. In our tests it moved some heavy elements' by next to nothing, and Bi's in Bi₂Se₃ by over half.", "The remaining notes are on the crystal's structure and ground state.", "The gap in r²SCAN+rVV10 is typically 20 to 30% too narrow, by our tests."], "caution": "Some of these results are doubtful; see the notes after them.", "structure": {"cell": {"a": 7.597, "b": 6.685, "c": 13.022, "beta": 106.45}, "sites": [["Al", "2a", 0, 0.0598, 0], ["Al", "2a", 0.2489, 0.4235, 0.5067], ["Al", "2a", 0.3708, 0.2467, 0.2404], ["Al", "2a", 0.5041, 0.0722, 0.0025], ["Sn", "2a", 0.8457, 0.3657, 0.1917], ["Se", "2a", 0.0914, 0.0582, 0.1922], ["Se", "2a", 0.2144, 0.2437, 0.9266], ["Se", "2a", 0.3669, 0.4165, 0.693], ["Se", "2a", 0.4807, 0.2654, 0.4364], ["Se", "2a", 0.6058, 0.053, 0.1946], ["Se", "2a", 0.7304, 0.2618, 0.9534], ["Se", "2a", 0.958, 0.2732, 0.4354]], "relaxed_in": "r²SCAN+rVV10", "starting_structure": "a guess, made by putting other elements into another crystal's structure, and relaxing or resizing it with learned potentials"}, "values": {"sites": {"Al1": {"Vzz_1e21_V_per_m2": -1.06, "asymmetry": 0.78, "Vzz_axis": "at 22° to its shortest bond (to Se)", "isotope": "27Al", "quadrupole_coupling_size_MHz": 3.76, "highest_NQR_line_MHz": 1.03}, "Al2": {"Vzz_1e21_V_per_m2": -1.94, "asymmetry": 0.55, "Vzz_axis": "at 24° to its shortest bond (to Se)", "isotope": "27Al", "quadrupole_coupling_size_MHz": 6.88, "highest_NQR_line_MHz": 1.96}, "Al3": {"Vzz_1e21_V_per_m2": -1.64, "asymmetry": 0.91, "Vzz_axis": "towards a neighbouring Se", "isotope": "27Al", "quadrupole_coupling_size_MHz": 5.82, "highest_NQR_line_MHz": 1.56}, "Al4": {"Vzz_1e21_V_per_m2": 0.77, "asymmetry": 0.89, "Vzz_axis": "at 86° to its shortest bond (to Se)", "isotope": "27Al", "quadrupole_coupling_size_MHz": 2.72, "highest_NQR_line_MHz": 0.731}, "Sn": {"Vzz_1e21_V_per_m2": -12.9, "asymmetry": 0.49}, "Se1": {"Vzz_1e21_V_per_m2": -9.3, "asymmetry": 0.1}, "Se2": {"Vzz_1e21_V_per_m2": -13.5, "asymmetry": 0.11}, "Se3": {"Vzz_1e21_V_per_m2": -15.7, "asymmetry": 0.72}, "Se4": {"Vzz_1e21_V_per_m2": -14.8, "asymmetry": 0.06}, "Se5": {"Vzz_1e21_V_per_m2": -8.18, "asymmetry": 0.13}, "Se6": {"Vzz_1e21_V_per_m2": 9.65, "asymmetry": 0.33}, "Se7": {"Vzz_1e21_V_per_m2": -17.0, "asymmetry": 0.4}}}, "ground_state": {"method": "r²SCAN+rVV10", "program": "dft", "energy_above_hull_meV_per_atom": 0, "magnetic_order": "none"}, "notes_on_the_results": {"notes": ["By Löwdin's projections, Al1's p orbital along the axis of Vzz holds 0.57 electrons, and the two across it 0.54 each on average; Al2's p orbital along the axis of Vzz holds 0.59 electrons, and the two across it 0.54 each on average; Al3's p orbital along the axis of Vzz holds 0.58 electrons, and the two across it 0.54 each on average. These counts move charge from anions to cations, so they compare only between sites with like neighbours, and to about 0.03 electron. In our tests an imbalance of under 0.2 electron followed the gradient poorly.", "Where the asymmetry is near 1, Vzz's sign and axis say little."]}, "run_times": {"this_property": ["r²SCAN+rVV10 single point with electric field gradients (24 atoms, 72 k-points): 41 s on 16 vCPUs (AMD EPYC).", "r²SCAN+rVV10 single point (24 atoms, 72 k-points): 53 s on 16 vCPUs (AMD EPYC).", "Together these used 25 vCPU-minutes."]}}